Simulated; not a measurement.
{"molecule": "Et2S", "what": "The cross section and rate for the ionisation of diethyl sulfide by electrons, with its polarisability, in the gas", "formula": "C4H10S", "smiles": "CCSCC", "about": "Each species is calculated as one molecule in vacuum, in its lowest form found. Molecules are chosen to fill series, and some have never been made.", "series": ["The ions of sulfides and their oxides, in the gas"], "method": {"structure": "The lowest form found of the neutral, a singlet, from starts that the learned potential OrbMol-v2 proposed. It was relaxed in ωB97X-D3(BJ), in PySCF.", "cross_section": "The binary-encounter-Bethe (BEB) model of Kim and Rudd (Phys. Rev. A 50, 3954), a formula with no fitted constant, on the binding and kinetic energies of Hartree–Fock orbitals from PySCF 2.15.1. Those are in def2-TZVP. The level with the largest share (96%) of the orbital that ωB97X-D3(BJ)'s ion lacks is moved to ωB97M-V's vertical ionisation energy, as is any that lies above that, and the others keep Hartree–Fock's energies, which are often too deep. The rates depend strongly on those levels, so they're rougher than the peak. It's the total over all the ions that a collision gives, but leaves out excitation followed by autoionisation. Orbitals of like energies are listed together. Atoms beyond Ne have that basis uncontracted, and SBKJC core potentials, after Huo and Kim (Chem. Phys. Lett. 319, 576). Ionisation from those cores is left out.", "on_G₀W₀'s_levels": "The same sum, on ωB97X-D3(BJ)'s orbitals in that basis, with their binding energies from PySCF's G₀W₀ (density-fitted, by analytic continuation), and with no level moved. Each estimates a band of the photoelectron spectrum, without spin–orbit coupling, though beyond about 20 eV a real band often breaks up into satellites. Levels that DFT puts deeper than 40 eV only keep DFT's energies, and are marked so. A level's make-up is Löwdin's, in the free atoms' orbitals.", "dipole_and_polarisability": "ωB97M-V without its VV10 term, in PySCF, with all electrons in x2c-TZVPPall and diffuse functions. The polarisability is the electronic part alone, from the dipole in small static fields."}, "checks_against_measurements": ["On 13 measured peak cross sections of main-group molecules (etchants, CO2 and halides of Si, Ga, Ge and Sn), BEB on Hartree–Fock's levels is off by a mean of 1.54 Å² (20.6%), and it misses the limits that were set beforehand (20% in values, 50% in their differences, and 85% of those with the right sign). Its mean signed error is -9.8%, and its largest is 3.71 Å². Its differences between related molecules are 38% off, and 10 of the 11 that are clearly not zero have the right sign. On those 13, BEB on G₀W₀'s levels is off by 22.7%, and misses the limits too. On 7 more (alcohols, oxides of nitrogen and C2H2), which are too few to judge, the two are off by 12.5% and 20.6%, or 16.1% and 19.5% with a rough value for SiMe4.", "The rates, and the cross sections away from the peak, aren't checked.", "On 240 measured photoelectron bands up to 20 eV, of 50 small closed-shell molecules with no metal (matched in order), G₀W₀ is off by a mean of 0.24 eV (1.6%) and at most 1.0 eV, which passes the limit of 3% that was set beforehand. On 58 measured first bands of closed shells, many with heavy atoms, G₀W₀ is off by a mean of 0.15 eV (1.3%) and at most 0.5 eV, which passes the limit of 3% that was set beforehand. Radicals' aren't checked.", "On 16 measured polarisabilities (of hydrides, halides, three metallocenes and OsO4), ωB97M-V is off by a mean of 0.31 Å³ (3.6%), which passes the limit of 6% that was set beforehand, as do its trends. It had no case like this one, so this counts as unchecked."], "vertical_ionisation_energy_eV": {"ωB97M-V": 8.45, "PBE0-D3(BJ)": 8.3, "r²SCAN-D4": 8.24, "B2GP-PLYP-D3(BJ)": 8.39, "CCSD(T)": 8.51}, "Hartree–Fock_orbitals_[binding_eV,kinetic_eV,electrons]": [[9.0, 22.4, 2, "moved to the ionisation energy"], [11.3, 26.1, 2], [12.5, 29.6, 2], [13.6, 28.5, 2], [13.9, 27.5, 2], [14.4, 30.2, 2], [14.8, 30.6, 2], [15.6, 26.6, 4], [17.0, 23.6, 2], [17.4, 22.6, 2], [20.8, 28.5, 2], [23.3, 32.9, 2], [25.3, 27.5, 2], [27.9, 35.4, 2], [29.6, 26.7, 2], [305.8, 435.9, 8]], "BEB_cross_section_Å²": {"10 eV": 0.385, "12 eV": 0.931, "15 eV": 2.24, "20 eV": 5.48, "30 eV": 10.2, "50 eV": 14.1, "70 eV": 14.8, "100 eV": 14.2, "200 eV": 11.1, "500 eV": 6.38, "1000 eV": 3.84}, "its_peak": {"eV": 70, "Å²": 14.8}, "BEB_rate_coefficient_for_Maxwellian_electrons_m³_per_s": {"kT = 2 eV": {"value": 5.2e-16, "with_the_methods'_highest_and_lowest_ionisation_energies": [5e-16, 5.8e-16]}, "kT = 3 eV": {"value": 3.5e-15, "with_the_methods'_highest_and_lowest_ionisation_energies": [3.4e-15, 3.8e-15]}, "kT = 5 eV": {"value": 2.1e-14, "with_the_methods'_highest_and_lowest_ionisation_energies": [2.1e-14, 2.2e-14]}, "kT = 10 eV": {"value": 1e-13, "with_the_methods'_highest_and_lowest_ionisation_energies": [1e-13, 1.1e-13]}}, "on_G₀W₀'s_levels": {"G₀W₀_levels_[binding_eV,kinetic_eV,electrons,make-up]": [[8.6, 22.9, 2, "88% S 3p"], [10.9, 27.0, 2, "51% S 3p, 26% C 2p"], [12.0, 30.2, 2, "51% C 2p, 29% H 1s"], [12.9, 29.0, 2, "53% C 2p, 41% H 1s"], [13.2, 28.1, 2, "52% C 2p, 44% H 1s"], [13.5, 30.6, 2, "67% C 2p, 29% H 1s"], [13.9, 31.0, 2, "73% C 2p"], [14.7, 27.2, 4, "62% C 2p, 28% H 1s"], [15.8, 23.8, 2, "62% C 2p, 24% H 1s"], [16.2, 22.8, 2, "64% C 2p, 27% H 1s"], [18.7, 29.9, 2, "30% C 2p, 27% H 1s"], [20.9, 33.7, 2, "38% C 2s, 34% H 1s"], [22.1, 28.4, 2, "31% C 2s, 24% S 3s"], [24.4, 36.3, 2, "61% C 2s, 27% H 1s"], [25.5, 26.4, 2, "46% C 2s, 23% S 3s"], [279.8, 435.5, 8, "99% C 1s", "DFT's"]], "BEB_cross_section_Å²": {"10 eV": 0.329, "12 eV": 0.92, "15 eV": 2.59, "20 eV": 6.31, "30 eV": 11.6, "50 eV": 15.6, "70 eV": 16.2, "100 eV": 15.5, "200 eV": 12.0, "500 eV": 6.87, "1000 eV": 4.13}, "its_peak": {"eV": 68, "Å²": 16.2}, "BEB_rate_coefficient_for_Maxwellian_electrons_m³_per_s": {"kT = 2 eV": 5.3e-16, "kT = 3 eV": 3.8e-15, "kT = 5 eV": 2.3e-14, "kT = 10 eV": 1.2e-13}, "agreement": "Its first level, at 8.60 eV, is 2% above ωB97M-V's vertical ionisation energy. Its peak is 10% above that on Hartree–Fock's levels, and its rate at kT = 3 eV is 9% above theirs."}, "in_ωB97M-V": {"dipole_moment_D": 1.64, "mean_polarisability_Å³": 11.0}, "atoms_in_ωB97X-D3(BJ)_Å": "C 0.000 0.000 0.000; C 1.237 -0.049 0.888; S 1.046 0.749 2.497; C 0.703 2.460 2.034; C 1.819 3.147 1.256; H -0.875 -0.417 0.523; H -0.244 1.032 -0.298; H 0.162 -0.579 -0.924; H 2.115 0.369 0.372; H 1.491 -1.091 1.140; H -0.252 2.511 1.488; H 0.538 2.966 2.999; H 1.576 4.209 1.085; H 2.771 3.091 1.805; H 1.970 2.682 0.269", "run_times": ["ωB97X-D3(BJ) relaxations of a neutral species, with its vibrations, and its single points in four functionals and with spin–orbit coupling, and its ions at that structure, its Hartree–Fock orbitals and its dipole in small fields, in PySCF (15 atoms): 414 s on 4 vCPUs (Intel Xeon).", "ωB97X-D3(BJ) single points of a neutral and its cation, with the neutral's Hartree–Fock orbitals and G0W0 levels, in PySCF (15 atoms): 60 s on 4 vCPUs (AMD EPYC)."]}